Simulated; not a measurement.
{"formula": "RbCeMgBr6", "space_group": "P-31c", "property": "band gap", "method": {"name": "HSE06, without phonons or spin–orbit coupling", "program": "dft", "known_error": "We have no test on such magnets, and in our tests on 44 magnetic insulators of 3d metals HSE06 missed the measured gap by 0.7 eV on average."}, "notes": ["HSE06's band edges were sought on its k-mesh, at points where the ground state's bands lie at or near their edges, and where its own levels pointed to a narrower gap. So a place that symmetry doesn't fix is usually taken from those bands, and is only rough.", "Coordinates of k are in the reciprocal axes of the conventional cell.", "The remaining notes are on the crystal's structure and ground state.", "r²SCAN+U can choose the wrong magnetic order, or give one to a crystal that really has none."], "caution": "The crystal's structure or ground state is in some doubt; see the notes after the results.", "structure": {"cell": {"a": 7.298, "c": 14.984}, "sites": [["Rb", "2b", 0, 0, 0], ["Ce", "2c", "1/3", "2/3", 0.25], ["Mg", "2d", "2/3", "1/3", 0.25], ["Br", "12i", 0.0238, 0.3806, 0.6437]], "relaxed_in": "r²SCAN+U (U = 1 eV on Ce)", "starting_structure": "a calculated one from the Alexandria database"}, "values": {"band_gap_eV": 4.81, "gap_type": "direct", "valence_top_at": "near k = (0.67, −0.33, 0.18)", "conduction_bottom_at": "near k = (0.67, −0.33, 0.18)", "least_direct_gap_eV": 4.81, "sizes_of_the_largest_moments_within_atomic_spheres_μB": {"Ce": 0.99}}, "ground_state": {"method": "r²SCAN+U", "program": "dft", "energy_above_hull_meV_per_atom": 32, "band_gap_eV": 2.14, "magnetic_order": "ferromagnetic", "kind_of_order_is_decided_in_this_method": false}, "notes_on_the_results": {"notes": ["Both edges belong to the majority spin.", "The valence bands are as high at M, to within 0.01 eV.", "The remaining notes are on the crystal's structure and ground state.", "The magnetic order is undecided, since the lowest states are too close to rank with confidence. The spins lie 7.3 Å or more apart and hardly couple, so they would be paramagnetic at all but the lowest temperatures."]}, "run_times": {"this_property": ["HSE06 single point with band energies (18 atoms, 12 k-points, bands at 3 k-points, spin-polarised): 7.5 min on 16 vCPUs (Intel Xeon)."]}}